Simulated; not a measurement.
{"fragment": "ring-C6", "formula": "C6", "abbreviations": {"ring-C6": "a ring of bare carbon atoms, C6"}, "face": "Ru(0001)", "about": "Part of a survey of atoms and small clusters of C, B, Si and P, some with N or O, which a precursor or co-reactant might leave in the thermal atomic layer deposition of Ru on itself. The slab was cut from the crystal at rev-vdW-DF2's lattice (a = 2.711, c = 4.276 Å), and is 6.4 Å thick, with its lowest 50% of atoms held. In rev-vdW-DF2's tests of this slab with Cl, CO and an adatom, a finer k-mesh than the energies' moved an energy of adsorption by up to 0.01 eV (0.5%), a wider cell (where the site was the same) by 0.01 eV (0.6%), and more held layers by 0.07 eV (3.3%), where the percentages are of those energies' mean size.", "method": "Plane-wave PAW DFT. rev-vdW-DF2 made the structures and vibrations, from starts that learned potentials proposed, and r²SCAN+rVV10, optB88-vdW and RPBE are single points on those structures. optB88-vdW is close kin to rev-vdW-DF2, so their agreement shows little, and RPBE has no dispersion, so it binds large fragments too weakly. A star marks what is adsorbed. Each fragment is alone in its cell on a clean face, where a film that grows is crowded and rough. Energies are electronic, with no zero-point energy unless they say so. The slab is Ru64, with its lowest 32 atoms held, in a cell of 1.02 nm² by 20 Å, with a dipole correction. Its k-mesh is 2×2 shifted for structures and 3×3 shifted for energies, which are extrapolated from a Gaussian smearing of 0.2 eV. Each energy had a search for lower electronic states. rev-vdW-DF2's also tested for a magnet, and the other methods have spin only where it found one. Free molecules and solids were relaxed in rev-vdW-DF2 too, in cells and meshes of their own, and each method has one cutoff for them and the slab. Atoms count as bonded within 1.22 times the sum of their covalent radii plus 0.1 Å, and hollows of different stacking aren't told apart. Wavenumbers are with the slab held still, so by the reduced mass the stretch of a bond to one of its atoms is too low, by up to about half where that atom is much the lighter.", "search": "The learned potential PET-MAD relaxed 112 starts, which were made by docking it at random sites. It then tried 96 changes to the lowest. Another learned potential relaxed 144 more starts. DFT relaxed 2 of the proposed structures.", "known_errors": ["Against 9 binding energies of H, O and small molecules on Ru, Rh and Ir, derived from measurements, the mean absolute error was 0.33 eV (29% of the mean size) in rev-vdW-DF2, 0.49 (43%) in r²SCAN+rVV10, 0.33 (29%) in optB88-vdW and 0.29 (25%) in RPBE. In rev-vdW-DF2, all of them were too strong. RPBE's error is mostly that of NH₃ and two alkanes, which it binds too weakly or not at all. In rev-vdW-DF2, 7 differences between them of over 0.2 eV (0.61 on average) were 25% off, and 100% had the right sign. So rev-vdW-DF2 missed our pass mark (0.2 eV and 25%, with differences under 50% off and 85% right in sign). Trends between faces are barely tested. No measured case had a halogen, a precursor or a large ligand, or was on Mo or a compound.", "No measured case had B, Si, P, a bare cluster or a C–C scission, and the error in an energy of formation grows with each atom.", "A random 75 early fragments were searched again, about three times as hard and from another seed. In rev-vdW-DF2 that found a state over 0.1 eV lower (3% of a mean formation energy) in 6 of them, by at most 0.8 eV. The larger ones among them had had about 50 to 65 starts on PET-MAD, where later ones have 112."], "first_starts_that_became_something_else_on_PET-MAD": {"chain-C6*": 2, "CC(C)CCC*": 1}, "formation_energy_eV": {"reaction": "6 CH4(g) → ring-C6* + 12 H2(g)", "rev-vdW-DF2": 9.52, "r²SCAN+rVV10": 10.53, "optB88-vdW": 9.79, "RPBE": 11.55, "range": "2.03 eV, 20% of their mean size (1.01 eV without RPBE)", "signs": "agree"}, "formation_energy_per_atom_eV": {"rev-vdW-DF2": 1.59, "r²SCAN+rVV10": 1.75, "optB88-vdW": 1.63, "RPBE": 1.92}, "in_rev-vdW-DF2": {"bonded": "C to 2 Ru (×6)", "bonds_to_the_slab_Å": {"C1–Ru(s)": [2.07, 2.19], "C2–Ru(s)": [2.07, 2.2], "C3–Ru(s)": [2.07, 2.19], "C4–Ru(s)": [2.07, 2.19], "C5–Ru(s)": [2.07, 2.2], "C6–Ru(s)": [2.07, 2.19]}, "own_bonds_Å": {"C1–C2": 1.45, "C2–C3": 1.45, "C3–C4": 1.45, "C4–C5": 1.45, "C1–C6": 1.45, "C5–C6": 1.45}, "bader_charge_e": -1.39, "bader_charges_e": {"C1": -0.23, "C2": -0.23, "C3": -0.23, "C4": -0.23, "C5": -0.23, "C6": -0.23}, "work_function_eV": {"clean": 5.3, "with_it": 5.39}, "d_band_centre_of_the_bonded_atoms_when_clean_eV": -1.46, "largest_move_of_a_slab_atom_Å": 0.13, "wavenumbers_cm-1": "246 276 277 465 491 491 501 502 613 638 639 847 873 939 940 1060 1062 1156", "structure_Å": "C1 0.00 0.00 1.67; C2 -0.72 1.26 1.67; C3 -2.18 1.26 1.67; C4 -2.90 0.00 1.67; C5 -2.18 -1.26 1.67; C6 -0.73 -1.26 1.67; Ru(s) 1.34 -0.03 0.09; Ru(s) -1.45 0.00 0.03; Ru(s) -0.09 2.43 0.09; Ru(s) -2.81 2.44 0.09; Ru(s) -4.24 -0.04 0.09; Ru(s) -2.88 -2.40 0.09; Ru(s) -0.03 -2.40 0.09"}, "run_times": ["a search for a fragment's poses with the learned potential PET-MAD (70 atoms): 316 s on 16 vCPUs (AMD EPYC).", "relaxations with a learned potential, and not DFT (70 atoms): 19 s on one shared H100.", "rev-vdW-DF2 relaxation of a slab, 3 runs (64 to 70 atoms): 29 to 84 s each on 16 vCPUs (AMD EPYC, Intel Xeon).", "rev-vdW-DF2 single point on a slab, with a search for lower electronic states, 3 runs (64 to 70 atoms): 18 to 251 s each on 16 vCPUs (AMD EPYC).", "r²SCAN+rVV10 single point on a slab, with a search for lower electronic states, 2 runs (64 to 70 atoms): 89 to 115 s each on 16 vCPUs (AMD EPYC).", "optB88-vdW single point on a slab, with a search for lower electronic states, 2 runs (64 to 70 atoms): 27 to 51 s each on 16 vCPUs (AMD EPYC).", "RPBE single point on a slab, with a search for lower electronic states, 2 runs (64 to 70 atoms): 27 to 41 s each on 16 vCPUs (AMD EPYC).", "rev-vdW-DF2 force constants of an adsorbate by finite differences in the DFT code (70 atoms): 351 s on 16 vCPUs (AMD EPYC)."]}